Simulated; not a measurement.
{"formula": "CsMnInCl6", "space_group": "P312", "property": "refractive index and optical absorption", "method": {"name": "r²SCAN+U+rVV10 by independent particles, moved to HSE06's gap, without excitons, local fields, phonons or spin–orbit coupling", "program": "dft", "known_error": "We have no test on magnets, and in our tests on 54 other crystals with direct gaps over 1.2 eV, it missed the refractive index measured below the gap by 3% on average."}, "notes": ["In a magnet one shift for all transitions is crude, and those within an ion's own shell, which colour many such crystals, are missing.", "Spin–orbit coupling, which is left out, may change the gap and this spectrum.", "The onsets share the error of HSE06's gap. We have no test on such salts of divalent manganese, and in our tests on ten ionic halides without moments, to which it gave 4 to 6 eV, HSE06 was 1.1 to 2.6 eV narrower than the measured band gap.", "The remaining notes are on the crystal's structure and ground state.", "In our tests on five chlorides and bromides, the gap in r²SCAN with a U was up to 1.5 eV too narrow.", "r²SCAN+U+rVV10 can choose the wrong magnetic order, or give one to a crystal that really has none."], "caution": "The crystal's structure or ground state is in some doubt; see the notes after the results.", "values": {"refractive_index_at_long_wavelengths": 1.67, "electronic_permittivity": 2.8, "refractive_index_at_589_nm": 1.7, "refractive_index_at_589_nm_by_polarisation": {"across c": 1.7, "along c": 1.69}, "birefringence_at_long_wavelengths": 0.006, "birefringence_at_589_nm": 0.008, "abbe_number": 39, "onset_of_direct_absorption_at_1_per_μm_eV": 5.4, "onset_above_band_gap_eV": 1.23, "onset_of_direct_absorption_at_10_per_μm_eV": 5.61, "direct_absorption_at_589_nm_per_μm": 0, "efficiency_of_an_ideal_solar_cell_0.5_μm_thick_by_direct_absorption_percent": 0.0}, "structure": {"cell": {"a": 6.547, "c": 7.763}, "sites": [["Cs", "1a", 0, 0, 0], ["Mn", "1d", "1/3", "2/3", 0.5], ["In", "1f", "2/3", "1/3", 0.5], ["Cl", "6l", -0.0014, 0.3679, 0.687]], "relaxed_in": "r²SCAN+U+rVV10 (U = 1.7 eV on Mn)", "starting_structure": "a calculated one from the Alexandria database"}, "ground_state": {"method": "r²SCAN+U+rVV10", "program": "dft", "energy_above_hull_meV_per_atom": 28, "magnetic_order": "ferromagnetic", "kind_of_order_is_decided_in_this_method": false}, "notes_on_the_results": {"notes": ["Every transition is moved up by 0.80 eV, which makes the least direct gap 4.33 eV, as in HSE06. The band gap in HSE06 is 4.17 eV, and without a phonon or the flip of a spin nothing is absorbed between the two.", "The transition across r²SCAN+U+rVV10's least direct gap, at Γ, is forbidden or nearly so: its Kane energy 2|p|²/m is under 0.01 eV. The first transition at that point whose mean Kane energy is 1 eV or more lies 1.10 eV higher.", "Direct absorption that is under 1 per μm, but can still matter in a thick piece, begins at the least direct gap of 4.33 eV.", "Some polarisation reaches 1 per μm at 5.35 eV, and at 5.58 eV all of them do, a spread of 0.23 eV. By axis, it is first reached at 5.35 eV across c and 5.58 eV along c.", "Up to 11 eV, the mean ε₂, smoothed by 0.1 eV, has peaks of 1.0 at 5.8 eV, 1.7 at 6.9 eV, 3.1 at 7.8 eV and 4.1 at 9.8 eV.", "The remaining notes are on the crystal's structure and ground state.", "The magnetic order is undecided, since the lowest states are too close to rank with confidence.", "The gap depends on the order: in r²SCAN+U+rVV10 and on the same k-points, another state, with opposed spins and no net moment, has a gap that is 0.10 eV wider."]}, "run_times": {"this_property": ["HSE06 single point with band energies (9 atoms, 3×3×3 k-mesh, bands at 5 k-points, spin-polarised): 56 s on 16 vCPUs (Intel Xeon).", "r²SCAN+U+rVV10 single point with independent-particle optics (9 atoms, 192 k-points, 98 bands, k·p interpolation between the k-points, spin-polarised): 26 s on 16 vCPUs (AMD EPYC).", "r²SCAN+U+rVV10 single point with independent-particle optics (9 atoms, 192 k-points, 1 k-point for the optics, 30 empty bands, spin-polarised): 22 s on 16 vCPUs (AMD EPYC).", "Together these used 28 vCPU-minutes."]}}